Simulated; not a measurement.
{"step": "Ru(C2H5)Cp(CO)* → Ru(C2H5)(Cp)* + CO*", "abbreviations": {"Cp": "cyclopentadienyl, C5H5"}, "face": "Ru(0001)", "about": "Part of a network of reactions for the thermal atomic layer deposition of Ru on itself. The slab was cut from the crystal at rev-vdW-DF2's lattice (a = 2.711, c = 4.276 Å), and is 6.4 Å thick, with its lowest 50% of atoms held. In rev-vdW-DF2's tests of this slab with Cl, CO and an adatom, a finer k-mesh than the energies' moved an energy of adsorption by up to 0.01 eV (0.5%), a wider cell (where the site was the same) by 0.01 eV (0.6%), and more held layers by 0.07 eV (3.3%), where the percentages are of those energies' mean size.", "method": "Plane-wave PAW DFT in our DFT code. rev-vdW-DF2 made the structures and vibrations, from starts that learned potentials proposed, and r²SCAN+rVV10, optB88-vdW and RPBE are single points on those structures. optB88-vdW is close kin to rev-vdW-DF2, so their agreement shows little, and RPBE has no dispersion, so it binds large fragments too weakly. A star marks what is adsorbed. Each fragment is alone in its cell on a clean face, where a film that grows is crowded and rough. Energies are electronic, with no zero-point energy unless they say so. The slab is Ru100, with its lowest 50 atoms held, in a cell of 1.59 nm² by 25 Å, with a dipole correction. Its k-mesh is 2×2 shifted for structures and 3×3 shifted for energies, which are extrapolated from a Gaussian smearing of 0.2 eV. Each energy had a search for lower electronic states. rev-vdW-DF2's also tested for a magnet, and the other methods have spin only where it found one. Wavenumbers are with the slab held still, so by the reduced mass the stretch of a bond to one of its atoms is too low, by up to about half where that atom is much the lighter. Reactants and products are each at their lowest found, and apart, from runs that aren't among those timed here. Atoms count as bonded within 1.22 times the sum of their covalent radii plus 0.1 Å, and hollows of different stacking aren't told apart.", "search": "The learned potential PET-MAD began 18 scans and 40 guesses with the bonds half made, and refined the lowest, which it also tried at 24 other places. Another learned potential climbed from 32 copies of the lowest tops. DFT tried 3 of the lowest paths, and a lower one may exist. Moves between sites and conformers are taken to be faster than the step. One calculator jumped between all these structures, which is the likely cause of any warning on its trajectory's energy.", "known_errors": ["Against 15 barriers of small molecules on Ru, Rh, Ir and NiAl, derived from measurements (three are those of functionals that match molecular beams, one of them RPBE), the mean absolute error was 0.41 eV (46% of the mean size) in rev-vdW-DF2, 0.50 (55%) in r²SCAN+rVV10, 0.35 (39%) in optB88-vdW and 0.16 (18%) in RPBE. On average rev-vdW-DF2 put the 7 from the gas 0.56 eV (77%) too low, the 5 splittings on the surface 0.29 eV (31%) too low and the 3 recombinations 0.28 eV (22%) too high. In rev-vdW-DF2, 29 differences between them of over 0.2 eV (0.87 on average) were 58% off, and 86% had the right sign. So rev-vdW-DF2 missed our pass mark (0.2 eV and 25%, with differences under 50% off and 85% right in sign). RPBE met it. Trends between faces are barely tested. No measured case had a halogen, a precursor or a large ligand, or was on Mo or a silicide.", "In all 26 whole reactions that were checked against tabulated enthalpies (of metal halides, carbonyls and RuO₄), all four methods put the way from the gaseous precursor to the film too far uphill, by a mean 1.6 to 1.9 eV a molecule (47% to 57% of the mean size). Their spread doesn't show this error, and how it's shared among the steps is unknown.", "A random 162 steps were searched again on PET-MAD alone, about three times as hard and from another seed. In rev-vdW-DF2 its top was over 0.1 eV lower (about 14% of a typical barrier) in 24, and that much higher in 11. Only 10 of the lower ones were converged saddles that lead to the products, and those were at most 0.5 eV lower.", "As a test of the program alone, VASP made r²SCAN+rVV10 single points on the same structures for 1099 steps of smaller fragments without spin. Its barriers differed from our DFT code's by a mean 0.004 eV (0.6% of their mean size), and by at most 0.03."], "outcome": "The top is a saddle that was converged on DFT's forces, with a negative curvature along its mode. DFT relaxations from its two sides gave the structures before and after it. Those could stop at 0.05 eV/Å, so either may be a shelf and no true minimum.", "rates": {"about": "By transition-state theory, at kT/h over the highest in free energy of the top and the two sides, with no tunnelling, diffusion or count of equivalent paths. Where two fragments meet, a constant is per site, and is to be multiplied by both coverages. The adsorbate's atoms vibrate harmonically on a rigid slab, with imaginary modes and those under 50 cm⁻¹ raised to that, which understates the entropy of what is loosely bound.", "°C": [200, 300, 400], "backward": {"rev-vdW-DF2_zero_point_change_to_the_top_eV": 0.02, "rev-vdW-DF2_prefactor_over_the_top_at_300_°C_per_s": "6.5e+11", "log10_rate_constant_per_s": {"rev-vdW-DF2": [5.8, 6.8, 7.5], "r²SCAN+rVV10": [5.4, 6.5, 7.2], "optB88-vdW": [6.3, 7.2, 7.9], "RPBE": [6.2, 7.2, 7.8], "range": [0.9, 0.7, 0.7], "range_without_RPBE": [0.9, 0.7, 0.7]}}}, "in_rev-vdW-DF2": {"apart": {"Ru(C2H5)Cp(CO)*": "Ru to 3 Ru; C to 1 Ru; H to 1 Ru; C to 2 Ru; O to 1 Ru", "Ru(C2H5)(Cp)*": "Ru to 3 Ru; C to 1 Ru (×5)", "CO*": "C to 1 Ru"}, "along_the_path": {"before": {"eV_against_the_top_on_the_structures_mesh": -0.16, "parting_Ru1–C19_Å": 2.05, "bonded": "Ru to 3 Ru; C to 1 Ru (×2); H to 1 Ru"}, "top": {"eV_against_the_top_on_the_structures_mesh": 0.0, "parting_Ru1–C19_Å": 2.69, "bonded": "Ru to 3 Ru; C to 1 Ru (×2); H to 1 Ru"}, "after": {"eV_against_the_top_on_the_structures_mesh": -0.02, "parting_Ru1–C19_Å": 3.1, "bonded": "Ru to 3 Ru; C to 1 Ru (×2); H to 1 Ru"}}, "at_the_top": {"bonds_to_the_slab_Å": {"Ru1–Ru(s)": [2.51, 2.65, 2.88], "C2–Ru(s)": [2.27], "H4–Ru(s)": [1.8], "C19–Ru(s)": [1.88]}, "own_bonds_Å": {"Ru1–C2": 2.11, "C2–H4": 1.27, "C2–C5": 1.53, "Ru1–C9": 2.24, "Ru1–C11": 2.23, "C9–C11": 1.44, "Ru1–C13": 2.26, "C11–C13": 1.43, "Ru1–C15": 2.24, "C13–C15": 1.44, "Ru1–C17": 2.25, "C9–C17": 1.42, "C15–C17": 1.43, "C19–O20": 1.17}, "bader_charge_e": -0.22, "bader_charges_e": {"Ru1": 0.49, "C2": -0.28, "C5": 0.03, "C9": -0.09, "C11": -0.1, "C13": -0.09, "C15": -0.1, "C17": -0.07, "C19": 0.78, "O20": -1.14}, "work_function_eV": {"clean": 5.29, "with_it": 4.52}, "d_band_centre_of_the_bonded_atoms_when_clean_eV": -1.46, "largest_move_of_a_slab_atom_Å": 0.2, "wavenumbers_cm-1": "71i 39 50 55 69 81 120 137 139 173 243 268 307 315 326 355 361 423 449 459 559 561 580 792 802 809 816 830 883 898 913 951 983 985 994 1038 1039 1048 1103 1209 1242 1332 1338 1344 1347 1388 1400 1408 1412 1477 1849 2831 2933 2951 2980 3102 3134 3138 3147 3161", "structure_Å": "Ru1 0.00 0.00 2.19; C2 -1.30 -1.66 2.36; H3 -2.18 -1.30 2.91; H4 -2.01 -2.15 1.43; C5 -0.73 -2.91 3.03; H6 -0.29 -2.67 4.01; H7 -1.49 -3.69 3.17; H8 0.09 -3.37 2.43; C9 0.77 0.07 4.30; H10 1.27 -0.78 4.76; C11 1.40 1.11 3.54; H12 2.46 1.20 3.33; C13 0.38 2.02 3.12; H14 0.53 2.95 2.57; C15 -0.89 1.53 3.58; H16 -1.85 2.00 3.42; C17 -0.63 0.34 4.33; H18 -1.38 -0.28 4.82; C19 2.16 -1.59 1.98; O20 2.64 -1.91 3.00; Ru(s) 0.25 1.15 -0.02; Ru(s) 1.64 -1.27 0.20; Ru(s) -1.12 -1.25 0.14"}}, "notes": ["Whatever has over nine atoms other than H is in a wider cell than the rest. Each energy is taken against its own cell's clean slab."], "doubts": ["Some of these results are doubtful; see the notes after them."], "notes_on_the_results": {"doubts": ["Ru(C2H5)(Cp)* has a ring that lies on the slab, and holds its Ru by only one carbon, so it's well on the way to splitting."]}, "run_times": ["a search for a fragment's poses with the learned potential PET-MAD (120 atoms): 453 s on 16 vCPUs (AMD EPYC).", "a search for a step's saddles with the learned potential PET-MAD (120 atoms): 797 s on 16 vCPUs (AMD EPYC).", "rev-vdW-DF2 search for a saddle and its ends in our DFT code, with the learned potential PET-MAD choosing the steps (120 atoms): 1,450 s on 16 vCPUs (AMD EPYC).", "rev-vdW-DF2 relaxation of a slab in our DFT code (100 atoms): 82 s on 16 vCPUs (AMD EPYC).", "rev-vdW-DF2 single point on a slab in our DFT code, with a search for lower electronic states, 3 runs (100 to 120 atoms): 47 to 779 s each on 16 vCPUs (AMD EPYC).", "r²SCAN+rVV10 single point on a slab in our DFT code, with a search for lower electronic states, 2 runs (100 to 120 atoms): 266 to 335 s each on 16 vCPUs (AMD EPYC).", "optB88-vdW single point on a slab in our DFT code, with a search for lower electronic states, 2 runs (100 to 120 atoms): 78 to 141 s each on 16 vCPUs (AMD EPYC).", "RPBE single point on a slab in our DFT code, with a search for lower electronic states, 2 runs (100 to 120 atoms): 54 to 117 s each on 16 vCPUs (AMD EPYC).", "searches for saddles and their ends with a learned potential, and not DFT (120 atoms): 30 s on one shared H100.", "rev-vdW-DF2 force constants of an adsorbate by finite differences in our DFT code, 4 runs (120 atoms): 931 to 1,339 s each on 16 vCPUs (AMD EPYC)."]}